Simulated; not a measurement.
{"material": "Al₀.₈₁₂₅Ga₀.₁₈₇₅N/In₀.₀₆₂₅Al₀.₀₆₂₅Ga₀.₈₇₅N on GaN(0001)", "family": "junctions of wurtzite nitrides and oxides", "design": {"substrate": "GaN", "face": "0001", "first": "Al0.8125Ga0.1875N", "second": "In0.0625Al0.0625Ga0.875N"}, "junction": "Al₀.₈₁₂₅Ga₀.₁₈₇₅N/In₀.₀₆₂₅Al₀.₀₆₂₅Ga₀.₈₇₅N on GaN(0001)", "substrate": "GaN", "face": "0001", "method": "VASP. Each layer is strained to the substrate's lattice and relaxed in r²SCAN+rVV10. Its band edges are HSE06's, plus the shift that spin–orbit coupling gives the valence edge in r²SCAN. A superlattice of the two, relaxed in r²SCAN, lines them up. An alloy's conduction edge is the centre of its lowest unfolded valley.", "check_against_measurements": {"summary": "Against ten measured wurtzite junctions, all with GaN or ZnO as one side, changes in the barrier for holes were worse than predicting none. That comes from ScAlN on GaN, which missed a second-hand value (Jin et al., 2020, as quoted by Lonergan et al., 2026) by 0.79 eV. Our DFT code gives the same barrier within 0.01, and the cause is unchecked. Scandium was left out of these rules after that was seen. The other nine missed by 0.07 on average, where their measured barriers average only 0.11 and none is over 0.25, so they miss the bar too. Of four barriers for electrons, two came out at about half the measured value, and one at over twice it. Larger barriers are unchecked, and the gaps weren't scored.", "properties": {"barrier for electrons": {"bar": "missed, with only four measured junctions against the six needed, which were 0.18 eV off on barriers that average 0.33", "least_change_taken_as_resolved": "0.35 eV"}, "barrier for holes": {"bar": "missed, with an error in a change of 0.25 eV, or 0.09 without one junction with scandium, where predicting no change has 0.17 and the bar is half of that", "least_change_taken_as_resolved": "0.35 eV"}}, "failed": {"barrier for holes, counting one junction with scandium, which was then left out of the family": "an error in a change of 0.25 eV, against a bar of 0.09 and 0.17 for predicting no change"}}, "limits": "The atoms are at rest and the interfaces abrupt. Each layer is taken as coherent and uniform, whether or not it could be grown so. This method's gaps are mostly too small, by up to about 0.3 eV in cubic III–V compounds, 0.5 in cubic II–VI ones and 0.9 in ZnO, so it can close a narrow gap that is really open. On this polar face the layers' polarisation gives them fields. The barriers are the steps at the interfaces, without those. An alloy's small cell can split its top valence bands without any strain, which lifts its valence edge. The small cell also mixes the valleys, so the conduction edge can lie 0.3 eV above the cell's lowest level, and is then uncertain by about 0.1. The line-up is the mean over two cuts of the alloy's cell, of which the first is shown.", "definition": "A barrier is the step in energy that a carrier meets in passing from the first layer into the second, as the mean of the superlattice's two interfaces. For electrons it is the second layer's conduction edge less the first's, and for holes the first layer's valence edge less the second's.", "barriers_eV": {"HSE06": {"electrons": -1.126, "holes": -0.472}, "HSE06 with spin–orbit coupling": {"electrons": -1.126, "holes": -0.473}}, "alignment_as_calculated": "of type I, with both carriers in the second layer", "fields_along_0001_in_the_superlattices_layers_MV_per_cm": [5.0, -4.6], "first_layer": {"material": "Al0.8125Ga0.1875N", "cell": "one special quasirandom structure of 32 atoms", "unstrained_a_by_Vegards_law_A": 3.117, "mean_strain_in_plane_percent": 2.09, "strain_along_growth_axis_percent": -1.05, "mean_tensile_stress_in_plane_GPa": 9.5, "mean_bond_lengths_A": {"Al–N": 1.911, "Ga–N": 1.961}, "band_gap_eV": {"HSE06": 4.669, "HSE06 with spin–orbit coupling": 4.669}, "HSE06_valleys_above_conduction_edge_eV": {"Γ": [0.0], "U": [1.28, 1.28, 1.28], "K": [1.68], "M": [1.86, 1.84, 1.84]}, "r2SCAN_splitting_of_top_two_valence_bands_by_strain_and_the_cells_low_symmetry_eV": 0.311, "structure_before_relaxing": {"cell_A": [[6.364, 0.0, 0.0], [-3.182, 5.511, 0.0], [0.0, 0.0, 9.897]], "symbols": ["Al", "N", "Al", "N", "Al", "N", "Al", "N", "Al", "N", "Al", "N", "Al", "N", "Ga", "N", "Ga", "N", "Al", "N", "Al", "N", "Al", "N", "Ga", "N", "Al", "N", "Al", "N", "Al", "N"], "positions_A": [[0.0, 1.837, 1.237], [0.0, 1.837, 3.093], [1.591, 0.919, 3.711], [1.591, 0.919, 0.619], [0.0, 1.837, 6.185], [0.0, 1.837, 8.041], [1.591, 0.919, 8.66], [1.591, 0.919, 5.567], [-1.591, 4.593, 1.237], [-1.591, 4.593, 3.093], [0.0, 3.674, 3.711], [0.0, 3.674, 0.619], [-1.591, 4.593, 6.185], [-1.591, 4.593, 8.041], [0.0, 3.674, 8.66], [0.0, 3.674, 5.567], [3.182, 1.837, 1.237], [3.182, 1.837, 3.093], [4.773, 0.919, 3.711], [4.773, 0.919, 0.619], [3.182, 1.837, 6.185], [3.182, 1.837, 8.041], [4.773, 0.919, 8.66], [4.773, 0.919, 5.567], [1.591, 4.593, 1.237], [1.591, 4.593, 3.093], [3.182, 3.674, 3.711], [3.182, 3.674, 0.619], [1.591, 4.593, 6.185], [1.591, 4.593, 8.041], [3.182, 3.674, 8.66], [3.182, 3.674, 5.567]]}, "structure_after_relaxing": {"cell_A": [[6.364, 0.0, 0.0], [-3.182, 5.511, 0.0], [0.0, 0.0, 9.915]], "symbols": ["Al", "N", "Al", "N", "Al", "N", "Al", "N", "Al", "N", "Al", "N", "Al", "N", "Ga", "N", "Ga", "N", "Al", "N", "Al", "N", "Al", "N", "Ga", "N", "Al", "N", "Al", "N", "Al", "N"], "positions_A": [[0.001, 1.831, 1.225], [-0.001, 1.833, 3.133], [1.588, 0.917, 3.703], [1.556, 0.898, 0.632], [0.002, 1.836, 6.159], [0.003, 1.798, 8.053], [1.588, 0.917, 8.637], [1.591, 0.918, 5.602], [-1.595, 4.597, 1.225], [-1.595, 4.594, 3.133], [-0.005, 3.671, 3.698], [-0.034, 3.655, 0.688], [-1.592, 4.595, 6.159], [-1.624, 4.615, 8.053], [-0.003, 3.673, 8.639], [-0.003, 3.672, 5.603], [3.183, 1.838, 1.214], [3.183, 1.838, 3.181], [4.776, 0.922, 3.715], [4.809, 0.94, 0.608], [3.18, 1.836, 6.167], [3.178, 1.835, 8.076], [4.775, 0.92, 8.623], [4.773, 0.922, 5.612], [1.598, 4.597, 1.225], [1.594, 4.595, 3.19], [3.187, 3.675, 3.715], [3.218, 3.695, 0.608], [1.591, 4.593, 6.155], [1.622, 4.611, 8.055], [3.184, 3.675, 8.623], [3.185, 3.672, 5.612]]}}, "second_layer": {"material": "In0.0625Al0.0625Ga0.875N", "cell": "one special quasirandom structure of 32 atoms", "unstrained_a_by_Vegards_law_A": 3.199, "mean_strain_in_plane_percent": -0.53, "strain_along_growth_axis_percent": 0.38, "mean_tensile_stress_in_plane_GPa": -2.3, "mean_bond_lengths_A": {"Al–N": 1.896, "Ga–N": 1.947, "In–N": 2.09}, "band_gap_eV": {"HSE06": 3.071, "HSE06 with spin–orbit coupling": 3.071}, "HSE06_valleys_above_conduction_edge_eV": {"Γ": [0.0], "U": [2.19, 2.18, 2.19], "K": [3.05], "M": [3.22, 3.24, 3.22]}, "r2SCAN_splitting_of_top_two_valence_bands_by_strain_and_the_cells_low_symmetry_eV": 0.009, "structure_before_relaxing": {"cell_A": [[6.364, 0.0, 0.0], [-3.182, 5.511, 0.0], [0.0, 0.0, 10.435]], "symbols": ["In", "N", "Ga", "N", "Ga", "N", "Ga", "N", "Ga", "N", "Al", "N", "Ga", "N", "Ga", "N", "Ga", "N", "Ga", "N", "Ga", "N", "Ga", "N", "Ga", "N", "Ga", "N", "Ga", "N", "Ga", "N"], "positions_A": [[0.0, 1.837, 1.304], [0.0, 1.837, 3.261], [1.591, 0.919, 3.913], [1.591, 0.919, 0.652], [0.0, 1.837, 6.522], [0.0, 1.837, 8.479], [1.591, 0.919, 9.131], [1.591, 0.919, 5.87], [-1.591, 4.593, 1.304], [-1.591, 4.593, 3.261], [0.0, 3.674, 3.913], [0.0, 3.674, 0.652], [-1.591, 4.593, 6.522], [-1.591, 4.593, 8.479], [0.0, 3.674, 9.131], [0.0, 3.674, 5.87], [3.182, 1.837, 1.304], [3.182, 1.837, 3.261], [4.773, 0.919, 3.913], [4.773, 0.919, 0.652], [3.182, 1.837, 6.522], [3.182, 1.837, 8.479], [4.773, 0.919, 9.131], [4.773, 0.919, 5.87], [1.591, 4.593, 1.304], [1.591, 4.593, 3.261], [3.182, 3.674, 3.913], [3.182, 3.674, 0.652], [1.591, 4.593, 6.522], [1.591, 4.593, 8.479], [3.182, 3.674, 9.131], [3.182, 3.674, 5.87]]}, "structure_after_relaxing": {"cell_A": [[6.364, 0.0, 0.0], [-3.182, 5.511, 0.0], [0.0, 0.0, 10.442]], "symbols": ["In", "N", "Ga", "N", "Ga", "N", "Ga", "N", "Ga", "N", "Al", "N", "Ga", "N", "Ga", "N", "Ga", "N", "Ga", "N", "Ga", "N", "Ga", "N", "Ga", "N", "Ga", "N", "Ga", "N", "Ga", "N"], "positions_A": [[0.0, 1.838, 1.337], [0.0, 1.877, 3.454], [1.606, 0.909, 3.955], [1.681, 0.861, 0.594], [0.0, 1.849, 6.514], [0.0, 1.84, 8.482], [1.603, 0.909, 9.1], [1.599, 0.917, 5.901], [-1.579, 4.595, 1.305], [-1.551, 4.573, 3.283], [0.0, 3.689, 3.953], [0.0, 3.78, 0.589], [-1.593, 4.588, 6.518], [-1.6, 4.585, 8.463], [-0.0, 3.69, 9.101], [0.0, 3.689, 5.845], [3.182, 1.826, 1.293], [3.182, 1.832, 3.259], [4.758, 0.909, 3.955], [4.683, 0.861, 0.594], [3.182, 1.848, 6.529], [3.182, 1.85, 8.473], [4.761, 0.909, 9.1], [4.765, 0.917, 5.901], [1.579, 4.595, 1.305], [1.551, 4.573, 3.283], [3.182, 3.674, 3.902], [3.182, 3.676, 0.666], [1.593, 4.588, 6.518], [1.6, 4.585, 8.463], [3.182, 3.676, 9.138], [3.182, 3.676, 5.858]]}}, "superlattice_before_relaxing": {"cell_A": [[6.364, 0.0, 0.0], [-3.182, 5.511, 0.0], [0.0, 0.0, 30.535]], "symbols": ["Al", "N", "Al", "N", "Al", "N", "Al", "N", "Al", "N", "Al", "N", "Al", "N", "Ga", "N", "Ga", "N", "Al", "N", "Al", "N", "Al", "N", "Ga", "N", "Al", "N", "Al", "N", "Al", "N", "Al", "N", "Al", "N", "Al", "N", "Al", "N", "Ga", "N", "Al", "N", "Ga", "N", "Al", "N", "In", "N", "Ga", "N", "Ga", "N", "Ga", "N", "Ga", "N", "Al", "N", "Ga", "N", "Ga", "N", "Ga", "N", "Ga", "N", "Ga", "N", "Ga", "N", "Ga", "N", "Ga", "N", "Ga", "N", "Ga", "N", "In", "N", "Ga", "N", "Ga", "N", "Al", "N", "Ga", "N", "Ga", "N", "Ga", "N", "Ga", "N"], "positions_A": [[0.001, 1.831, 1.225], [-0.001, 1.833, 3.133], [1.588, 0.917, 3.703], [1.556, 0.898, 0.632], [0.002, 1.836, 6.159], [0.003, 1.798, 8.053], [1.588, 0.917, 8.637], [1.591, 0.918, 5.602], [-1.595, 4.597, 1.225], [-1.595, 4.594, 3.133], [-0.005, 3.671, 3.698], [-0.034, 3.655, 0.688], [-1.592, 4.595, 6.159], [-1.624, 4.615, 8.053], [-0.003, 3.673, 8.639], [-0.003, 3.672, 5.603], [3.183, 1.838, 1.214], [3.183, 1.838, 3.181], [4.776, 0.922, 3.715], [4.809, 0.94, 0.608], [3.18, 1.836, 6.167], [3.178, 1.835, 8.076], [4.775, 0.92, 8.623], [4.773, 0.922, 5.612], [1.598, 4.597, 1.225], [1.594, 4.595, 3.19], [3.187, 3.675, 3.715], [3.218, 3.695, 0.608], [1.591, 4.593, 6.155], [1.622, 4.611, 8.055], [3.184, 3.675, 8.623], [3.185, 3.672, 5.612], [0.001, 1.831, 11.139], [-0.001, 1.833, 13.048], [1.588, 0.917, 13.618], [1.556, 0.898, 10.546], [-1.595, 4.597, 11.139], [-1.595, 4.594, 13.048], [-0.005, 3.671, 13.612], [-0.034, 3.655, 10.603], [3.183, 1.838, 11.128], [3.183, 1.838, 13.095], [4.776, 0.922, 13.629], [4.809, 0.94, 10.523], [1.598, 4.597, 11.14], [1.594, 4.595, 13.105], [3.187, 3.675, 13.629], [3.218, 3.695, 10.523], [0.0, 1.838, 16.209], [-0.0, 1.877, 18.326], [1.606, 0.909, 18.827], [1.681, 0.861, 15.466], [-0.0, 1.849, 21.386], [0.0, 1.84, 23.354], [1.603, 0.909, 23.971], [1.599, 0.917, 20.772], [-1.579, 4.595, 16.177], [-1.551, 4.573, 18.154], [-0.0, 3.689, 18.825], [0.0, 3.78, 15.461], [-1.593, 4.588, 21.39], [-1.6, 4.585, 23.334], [-0.0, 3.69, 23.973], [-0.0, 3.689, 20.717], [3.182, 1.826, 16.165], [3.182, 1.832, 18.131], [4.758, 0.909, 18.827], [4.683, 0.861, 15.466], [3.182, 1.848, 21.401], [3.182, 1.85, 23.345], [4.761, 0.909, 23.971], [4.765, 0.917, 20.772], [1.579, 4.595, 16.177], [1.551, 4.573, 18.154], [3.182, 3.674, 18.774], [3.182, 3.676, 15.538], [1.593, 4.588, 21.39], [1.6, 4.585, 23.334], [3.182, 3.676, 24.01], [3.182, 3.676, 20.73], [0.0, 1.838, 26.651], [-0.0, 1.877, 28.768], [1.606, 0.909, 29.269], [1.681, 0.861, 25.908], [-1.579, 4.595, 26.619], [-1.551, 4.573, 28.596], [-0.0, 3.689, 29.267], [0.0, 3.78, 25.903], [3.182, 1.826, 26.607], [3.182, 1.832, 28.573], [4.758, 0.909, 29.269], [4.683, 0.861, 25.908], [1.579, 4.595, 26.619], [1.551, 4.573, 28.596], [3.182, 3.674, 29.216], [3.182, 3.676, 25.98]]}, "superlattice_after_relaxing": {"cell_A": [[6.364, 0.0, 0.0], [-3.182, 5.511, 0.0], [0.0, 0.0, 30.535]], "symbols": ["Al", "N", "Al", "N", "Al", "N", "Al", "N", "Al", "N", "Al", "N", "Al", "N", "Ga", "N", "Ga", "N", "Al", "N", "Al", "N", "Al", "N", "Ga", "N", "Al", "N", "Al", "N", "Al", "N", "Al", "N", "Al", "N", "Al", "N", "Al", "N", "Ga", "N", "Al", "N", "Ga", "N", "Al", "N", "In", "N", "Ga", "N", "Ga", "N", "Ga", "N", "Ga", "N", "Al", "N", "Ga", "N", "Ga", "N", "Ga", "N", "Ga", "N", "Ga", "N", "Ga", "N", "Ga", "N", "Ga", "N", "Ga", "N", "Ga", "N", "In", "N", "Ga", "N", "Ga", "N", "Al", "N", "Ga", "N", "Ga", "N", "Ga", "N", "Ga", "N"], "positions_A": [[0.001, 1.849, 1.213], [-0.0, 1.844, 3.118], [1.585, 0.92, 3.705], [1.564, 0.896, 0.671], [0.002, 1.836, 6.165], [0.003, 1.798, 8.046], [1.588, 0.919, 8.64], [1.589, 0.92, 5.592], [-1.587, 4.593, 1.235], [-1.591, 4.592, 3.131], [-0.005, 3.672, 3.714], [-0.037, 3.671, 0.616], [-1.591, 4.599, 6.165], [-1.622, 4.617, 8.046], [-0.002, 3.672, 8.647], [-0.003, 3.674, 5.602], [3.181, 1.844, 1.244], [3.182, 1.843, 3.19], [4.78, 0.926, 3.716], [4.799, 0.936, 0.651], [3.18, 1.836, 6.168], [3.179, 1.834, 8.066], [4.776, 0.921, 8.628], [4.775, 0.924, 5.602], [1.589, 4.591, 1.237], [1.592, 4.593, 3.188], [3.187, 3.679, 3.727], [3.218, 3.699, 0.621], [1.591, 4.596, 6.162], [1.622, 4.613, 8.05], [3.185, 3.675, 8.62], [3.185, 3.676, 5.609], [0.002, 1.829, 11.151], [-0.0, 1.83, 13.057], [1.601, 0.903, 13.609], [1.555, 0.899, 10.538], [-1.6, 4.594, 11.134], [-1.603, 4.588, 13.026], [-0.006, 3.687, 13.598], [-0.034, 3.652, 10.598], [3.184, 1.842, 11.129], [3.182, 1.844, 13.08], [4.762, 0.909, 13.62], [4.811, 0.94, 10.518], [1.605, 4.593, 11.137], [1.602, 4.588, 13.083], [3.188, 3.676, 13.644], [3.22, 3.694, 10.503], [0.002, 1.838, 16.224], [-0.0, 1.876, 18.345], [1.605, 0.906, 18.834], [1.68, 0.858, 15.484], [-0.001, 1.847, 21.382], [-0.0, 1.839, 23.359], [1.603, 0.909, 23.96], [1.598, 0.916, 20.786], [-1.578, 4.592, 16.193], [-1.551, 4.571, 18.176], [-0.0, 3.687, 18.833], [-0.004, 3.778, 15.471], [-1.594, 4.586, 21.388], [-1.6, 4.584, 23.339], [0.001, 3.69, 23.963], [-0.0, 3.688, 20.73], [3.18, 1.824, 16.179], [3.18, 1.83, 18.152], [4.757, 0.906, 18.831], [4.683, 0.862, 15.492], [3.182, 1.848, 21.398], [3.183, 1.849, 23.348], [4.761, 0.909, 23.964], [4.765, 0.916, 20.784], [1.576, 4.591, 16.187], [1.549, 4.57, 18.173], [3.181, 3.673, 18.778], [3.184, 3.675, 15.553], [1.593, 4.587, 21.388], [1.6, 4.585, 23.338], [3.182, 3.676, 24.0], [3.181, 3.675, 20.741], [0.002, 1.838, 26.631], [0.003, 1.879, 28.754], [1.604, 0.905, 29.248], [1.683, 0.861, 25.903], [-1.578, 4.594, 26.6], [-1.548, 4.573, 28.582], [-0.003, 3.688, 29.25], [0.001, 3.781, 25.898], [3.181, 1.825, 26.592], [3.18, 1.832, 28.567], [4.761, 0.909, 29.24], [4.682, 0.86, 25.908], [1.578, 4.593, 26.606], [1.55, 4.571, 28.593], [3.186, 3.677, 29.193], [3.182, 3.676, 25.979]]}, "run_times": ["r²SCAN+rVV10 relaxation of a strained layer in VASP, 2 runs (32 atoms): 821 to 1,691 s each on 16 vCPUs (AMD EPYC, Intel Xeon).", "r²SCAN and HSE06 levels of a strained layer in VASP, 2 runs (32 atoms): 803 to 3,775 s each on 16 vCPUs (AMD EPYC).", "r²SCAN levels of a strained layer, without and with spin–orbit coupling, in VASP, 2 runs (32 atoms): 441 to 1,575 s each on 16 vCPUs (AMD EPYC, Intel Xeon).", "r²SCAN relaxation of the superlattice in VASP, 2 runs (96 atoms): 2,335 to 3,408 s each on 60 vCPUs (AMD EPYC)."]}